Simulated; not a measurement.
{"formula": "K4Pa3SnO12", "space_group": "Im-3m", "property": "optical response and colour of a metal", "method": {"name": "r²SCAN", "program": "dft", "known_error": "In our tests on 21 metals, its reflectance near 633 nm missed the measured one by 4 percentage points in the median, but by 19 to 28 in copper, TiN and AuAl₂, and in an earlier test by 38 in VN."}, "notes": ["The spectrum is that of independent particles, without local fields or spin–orbit coupling. The free electrons' damping isn't calculated, but taken as 0.1 eV. The transitions between bands are smeared by 0.1 eV, and their lifetimes, which would smooth peaks and dips, are left out.", "A reflectance is a flat surface's at normal incidence, and the colour is that of its mirror reflection in daylight. They and ε are means over polarisations. The film is free-standing and has that mean ε, and the sunlight is AM1.5G. The sphere is far smaller than the wavelength, and a value for a range is a mean over photon energy.", "These are the figures of the magnetic order that is given, and can change much with that order. The plasma energy and colour can be far off if the moments are false. Correlation, which makes the electrons of a narrow f band heavier, is left out, so the real plasma energies are probably lower. r²SCAN misplaces the f levels of Pa, so the transitions from or to them are unreliable.", "The lowest plasmon is taken as the first energy at which ε₁ rises through zero with an ε₂ under 2, or under 5 if that zero is sharp. The strongest peak of energy loss can lie far higher.", "The remaining notes are on the crystal's structure and ground state.", "Few compounds of Pa have been made, so a missing competing phase is likelier than usual.", "Without a U, r²SCAN can turn an insulating oxide or halide with moments into a metal.", "r²SCAN can give a metal moments that are too large, or that the real one lacks, and can choose the wrong order."], "caution": "The crystal's structure or ground state is in some doubt; see the notes after the results.", "structure": {"cell": {"a": 8.581}, "sites": [["K", "8c", 0.25, 0.25, 0.25], ["Pa", "6b", 0, 0.5, 0.5], ["Sn", "2a", 0, 0, 0], ["O", "12d", 0.25, 0, 0.5], ["O", "12e", 0.2458, 0, 0]], "relaxed_in": "r²SCAN", "starting_structure": "a calculated one from the Alexandria database"}, "values": {"unscreened_plasma_energy_of_free_electrons_eV": 1.3, "lowest_plasmon_eV": 0.78, "interband_onset_eV": null, "width_of_clear_window_above_plasmon_eV": 0.81, "reflectance_percent": {"450 nm": 10, "550 nm": 9, "633 nm": 7, "650 nm": 7}, "permittivity_at_633_nm": {"ε1": 2.9, "ε2": 0.44}, "interband_ε2": {"0.5 eV": 2.7, "0.75 eV": 0.74, "1 eV": 0.62, "1.25 eV": 0.75, "1.5 eV": 0.62, "2 eV": 0.35, "3 eV": 0.02, "5 eV": 3.1}, "colour_CIELAB": {"L*": 35, "a*": -2, "b*": -5, "C*": 5}, "sunlight_absorbed_by_an_opaque_piece_percent": 89, "daylight_through_a_10_nm_film_percent": 96, "absorption_of_a_small_sphere_in_water_um2_per_um3": {"400 to 700 nm": 1.0, "700 to 1350 nm": 3.1}, "mean_interband_ε2_from_800_to_2500_nm": 0.83}, "ground_state": {"method": "r²SCAN", "program": "dft", "energy_above_hull_meV_per_atom": 66, "magnetic_order": "ferromagnetic", "kind_of_order_is_decided_in_this_method": false}, "notes_on_the_results": {"notes": ["With the transitions between bands, the lowest plasmon lies at 0.78 eV, where the mean ε₁ rises through zero and ε₂, with the free electrons' part, is 1.1.", "Up to 8 eV, the mean ε₂ of the transitions between bands has local peaks of 1.1 at 1.6 eV and 3.1 at 5.0 eV. It is already over 1 at 0.3 eV, the lowest energy that is looked at, so no onset is given. But it falls under 1 higher up. Counting only energies below 5 eV, it stays there longest from 1.69 eV, and that stretch ends at 4.25 eV. It stays under 1 from the plasmon up to 1.59 eV, which is a clear window of 0.81 eV.", "Between 0.5 and 5 eV, a small sphere of it in water absorbs with its most prominent peak at 0.60 eV, where its cross-section for each volume is 31 μm² per μm³ and ε is −3.1 + 2.0i. The sphere's plasmon needs ε₁ near −3.5 and a small ε₂.", "The remaining notes are on the crystal's structure and ground state.", "The magnetic order is undecided, since the lowest states are too close to rank with confidence.", "The ground state's Fermi level lies less than 0.1 eV below a gap of about 3.7 eV, with 1 hole between them for every 20 atoms. A functional without exact exchange, or a high symmetry, can spread out a carrier that the real crystal traps.", "The moments vanish in a run with spin–orbit coupling, so the magnetic order that is given may exist only without it."]}, "run_times": {"this_property": ["r²SCAN single point with independent-particle optics (20 atoms, 7×7×7 k-mesh, 131 empty bands, k·p interpolation between the k-points, spin-polarised): 24 min on 16 vCPUs (Intel Xeon)."]}}